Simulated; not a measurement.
{"formula": "IrV2Te6", "space_group": "C2/m", "property": "plasma frequency and Fermi velocity", "method": {"name": "r²SCAN", "program": "The DFT code and BoltzTraP2 26.3.1", "known_error": "In our tests on 28 metals, its plasma frequencies missed the measured ones by 13% in the median and were mostly too high, most of all in the magnets Fe and FeSn, at 1.7 and 2.6 times the measured."}, "notes": ["BoltzTraP2 interpolated the bands from 950 irreducible k-points. The sums over the Fermi surface are at 300 K, without spin–orbit coupling. The plasma frequency is Drude's, unscreened. All electrons are taken to have one mean free path λ, which isn't calculated. Correlations that make electrons heavier are left out.", "These are the figures of the magnetic order that is given, and can change much with that order.", "The remaining notes are on the crystal's structure and ground state.", "r²SCAN can give a metal moments that are too large, or that the real one lacks, and can choose the wrong order."], "values": {"plasma_frequency_eV": 1.37, "rms_fermi_velocity_1e5_m_per_s": 3.05, "resistivity_times_mean_free_path_1e-16_ohm_m2": 86.4, "lowest_plasma_frequency_eV": 0.57, "highest_plasma_frequency_eV": 1.86, "resistivity_times_mean_free_path_along_best_axis_1e-16_ohm_m2": 45.8, "resistivity_times_mean_free_path_along_worst_axis_1e-16_ohm_m2": 458}, "structure": {"cell": {"a": 19.726, "b": 4.029, "c": 5.644, "beta": 90.32}, "sites": [["Ir", "2a", 0, 0, 0], ["V", "4i", 0.3304, 0, 0.4902], ["Te", "4i", 0.1168, 0, 0.7666], ["Te", "4i", 0.2143, 0, 0.2287], ["Te", "4i", 0.4545, 0, 0.7229]], "relaxed_in": "r²SCAN", "starting_structure": "a calculated one from the Open Quantum Materials Database"}, "ground_state": {"method": "r²SCAN", "program": "dft", "energy_above_hull_meV_per_atom": 98, "magnetic_order": "antiferromagnetic"}, "notes_on_the_results": {"notes": ["The plasma frequency is 1.86 eV along b, 1.35 at 7° from the normal to the ab plane and 0.57 at 7° from a, with a root mean square of 1.37. On their own k-mesh, these sums have 0.19 states per eV and atom at the Fermi level.", "The resistivity times λ is 45.8 × 10⁻¹⁶ Ω m² along b, 93.3 at 5° from the normal to the ab plane and 458 at 5° from a, with a harmonic mean of 86.4."]}, "run_times": {"this_property": ["r²SCAN single point with band energies, 8 runs (18 atoms, 200 k-points, spin-polarised): from 70 s (bands at 53 k-points) to 3.6 min (bands at 475 k-points) on 16 vCPUs (AMD EPYC), summing to 20 min.", "BoltzTraP2, band interpolation and Boltzmann transport, 4 runs (18 atoms, 18 bands): from 3 s (53 irreducible k-points) to 5 s (950 irreducible k-points) on 4 vCPUs (AMD EPYC), summing to 17 s.", "Together these used 5.4 vCPU-hours."]}}